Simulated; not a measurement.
{"formula": "Ca3PdP2", "space_group": "Pnma", "property": "electric field gradients and quadrupole couplings", "method": {"name": "r²SCAN", "program": "dft", "known_error": "In our tests on 74 crystals, 83 quadrupole couplings of various elements lay typically 10% from the measured ones, and within 25% four times in five, though small ones can be far off."}, "notes": ["The gradients are for atoms at rest. Vzz is the tensor's principal value of largest size. A coupling is the size of eQVzz/h, for the isotope's tabulated quadrupole moment Q (Stone, IAEA, INDC(NDS)-0833, 2021). A site's number counts its element's sites in the structure's order."], "caution": "Some of these results are doubtful; see the notes after them.", "structure": {"cell": {"a": 11.334, "b": 4.234, "c": 11.33}, "sites": [["Ca", "4c", 0.0546, 0.25, 0.1228], ["Ca", "4c", 0.2107, 0.25, 0.8093], ["Ca", "4c", 0.3787, 0.25, 0.0542], ["Pd", "4c", 0.1285, 0.25, 0.3667], ["P", "4c", 0.3106, 0.25, 0.4918], ["P", "4c", 0.4836, 0.25, 0.8121]], "relaxed_in": "r²SCAN", "starting_structure": "a calculated one from the Alexandria database"}, "values": {"sites": {"Ca1": {"Vzz_1e21_V_per_m2": 1.49, "asymmetry": 0.74, "Vzz_axis": "towards a neighbouring P", "isotope": "43Ca", "quadrupole_coupling_size_MHz": 1.47, "highest_NQR_line_MHz": 0.298}, "Ca2": {"Vzz_1e21_V_per_m2": -2.97, "asymmetry": 0.88, "Vzz_axis": "towards a neighbouring P", "isotope": "43Ca", "quadrupole_coupling_size_MHz": 2.93, "highest_NQR_line_MHz": 0.575}, "Ca3": {"Vzz_1e21_V_per_m2": 2.93, "asymmetry": 0.03, "Vzz_axis": "at 70° to its shortest bond (to Pd)", "isotope": "43Ca", "quadrupole_coupling_size_MHz": 2.89, "highest_NQR_line_MHz": 0.619}, "Pd": {"Vzz_1e21_V_per_m2": null}, "P1": {"Vzz_1e21_V_per_m2": -2.91, "asymmetry": 0.57}, "P2": {"Vzz_1e21_V_per_m2": 2.43, "asymmetry": 0.77}}}, "ground_state": {"method": "r²SCAN", "program": "dft", "energy_above_hull_meV_per_atom": 11, "magnetic_order": "none"}, "notes_on_the_results": {"notes": ["In 10²¹ V/m², Vzz comes out as +26.9 (asymmetry 0.05) at Pd. That isn't given as a value, since it's what is left of large parts that cancel, on which our codes have disagreed.", "Where the asymmetry is near 1, Vzz's sign and axis say little.", "The remaining notes are on the crystal's structure and ground state.", "In r²SCAN, a gap as narrow as this crystal's is often half the real one, or less."]}, "run_times": {"this_property": ["r²SCAN single point with electric field gradients (24 atoms, 84 k-points): 14 s on 16 vCPUs (AMD EPYC)."]}}